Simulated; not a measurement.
{"formula": "RbTl2CrCl6", "space_group": "P2_1/c", "property": "relaxed structure and formation energy", "method": {"name": "r²SCAN+U+rVV10 (U = 1 eV on Cr)", "program": "our DFT code", "known_error": "On oxides and halides with a U in our tests, it missed measured formation enthalpies by 0.03 eV per atom and volumes by 2% on average. Its competing phases and elements may have used any of our builds. Put on one zero, their energies agreed within 0.13 meV per atom in nine of ten, but about one magnetic run in fifty ended in another state."}, "notes": ["A learned potential took the relaxation's first steps, and DFT finished it. No distortion of lower symmetry was looked for, except any that an order of spins or orbitals brings, so the crystal may be unstable against one.", "The values with spin–orbit coupling rest on a further run, with no atom moved and the spins started along c. All the others leave it out. In our tests on six compounds, our DFT code and VASP differed by 0.01 eV per atom on average in the coupling's effect on the formation energy.", "The hull is built from a list of measured and predicted phases of these elements, in the same method. Most of those were relaxed by a learned potential and then loosely by DFT, which in a few left the potential's cell as it was.", "The energies of the metals with a U, and of O₂, F₂ and Cl₂, each have a shift that is fitted to measured formation enthalpies.", "A label such as Cl1 counts that element's sites, in the structure's order.", "The formation energy is relative to bcc Rb, hcp Tl, Cr's fitted energy and Cl₂'s fitted energy.", "Our list of phases has no other structure of this formula, so none was compared.", "In our tests on five chlorides and bromides, the gap in r²SCAN with a U was up to 1.5 eV too narrow.", "r²SCAN+U+rVV10 can choose the wrong magnetic order, or give one to a crystal that really has none."], "caution": "Some of these results are doubtful; see the notes after them.", "structure": {"cell": {"a": 6.808, "b": 8.094, "c": 11.956, "beta": 120.47}, "sites": [["Rb", "2a", 0, 0, 0], ["Tl", "4e", 0.2042, 0.0745, 0.745], ["Cr", "2d", 0.5, 0, 0.5], ["Cl", "4e", 0.1771, 0.1466, 0.4713], ["Cl", "4e", 0.2862, 0.7479, 0.9274], ["Cl", "4e", 0.4026, 0.0644, 0.2854]], "relaxed_in": "r²SCAN+U+rVV10 (U = 1 eV on Cr)", "before_relaxation": {"source": "a calculated one from the Alexandria database", "space_group": "P2_1/c", "cell": {"a": 7.13, "b": 8.149, "c": 12.658, "beta": 122.56}, "sites": [["Rb", "2a", 0, 0, 0], ["Tl", "4e", 0.2105, 0.0538, 0.7315], ["Cr", "2d", 0.5, 0, 0.5], ["Cl", "4e", 0.1987, 0.154, 0.478], ["Cl", "4e", 0.2702, 0.738, 0.9234], ["Cl", "4e", 0.3903, 0.071, 0.2926]]}}, "values": {"formation_energy_eV_per_atom": -1.487, "energy_above_hull_meV_per_atom": 37, "band_gap_eV": 2.38, "gap_is_direct": false, "least_direct_gap_eV": 2.41, "density_g_per_cm3": 4.44, "volume_Å3_per_atom": 28.39, "magnetic_order": "ferromagnetic", "kind_of_order_is_decided_in_this_method": false, "net_moment_μB_per_formula_unit": 3.0, "formation_energy_with_spin_orbit_eV_per_atom": -1.451, "band_gap_with_spin_orbit_eV": 2.36, "dimensions_of_bonding": 3, "is_polar": false, "nearest_neighbours_Å": {"Cr–Cl": 2.36, "Tl–Cl": 3.09, "Rb–Cl": 3.15}, "neighbours": {"Rb": "6 Cl (2 at 3.15, 2 at 3.19 and 2 at 3.23 Å) [RbCl₆ octahedron, angles 77 to 103°]", "Tl": "7 Cl at 3.09 to 3.60 Å [1 more Cl at 3.96 Å]", "Cr": "6 Cl (2 at 2.36 and 4 at 2.37 Å) [CrCl₆ octahedron]", "Cl1": "1 Cr at 2.37 Å, 3 Tl (1 at 3.13, 1 at 3.24 and 1 at 3.60 Å) and 1 Rb at 3.19 Å", "Cl2": "1 Cr at 2.37 Å, 2 Tl at 3.22 and 3.29 Å and 1 Rb at 3.23 Å", "Cl3": "1 Cr at 2.36 Å, 2 Tl at 3.09 and 3.15 Å and 1 Rb at 3.15 Å"}, "shortest_distances_of_other_pairs_Å": {"Rb–Tl": 3.99}, "lowest_mixture_of_other_formulas": [{"formula": "Rb3Cr2Cl9", "space_group": "P6_3/mmc", "share_of_atoms": 0.467, "formation_energy_eV_per_atom": -1.846, "structure_is_by_analogy": true}, {"formula": "TlCl", "space_group": "Pm-3m", "share_of_atoms": 0.3, "formation_energy_eV_per_atom": -1.158, "structure_is_from": "the Materials Project"}, {"formula": "Tl3Cr2Cl9", "space_group": "P6_3/mmc", "share_of_atoms": 0.233, "formation_energy_eV_per_atom": -1.353, "structure_is_from": "Alexandria"}], "energy_above_that_mixture_meV_per_atom": 37}, "notes_on_the_results": {"notes": ["The lowest orders that were compared lie within 1 meV per magnetic atom of each other, so in this method the crystal would order only below about 10 K, if at all, unless other pairs of spins couple more strongly.", "Through its 7 Cl, Tl shares edges with 3 Tl and 3 Cr, and corners with 4 Tl and 1 Cr. Through its 6 Cl, Cr shares edges with 6 Tl, and corners with 2 Tl. That count leaves out Rb.", "The magnetic order is undecided, since the lowest states are too close to rank with confidence.", "The gap depends on the order: in r²SCAN+U+rVV10 and on the same k-points, another state, with opposed spins and no net moment, has a gap that is 0.11 eV wider.", "Occupations of the d shells' natural orbitals, out of 1 for each spin, with U = 1 eV on Cr: Cr, majority 0.99 × 2, 0.98, 0.37, 0.36 and minority 0.25 × 2, 0.08 × 3.", "The band gap is indirect, from a point near k = (0.28, 0.12, −0.11) to Γ. At their nearest, the two edges' k-points lie 0.29 Å⁻¹ apart. Both edges of the gap belong to the majority spin. The least direct gap within one spin lies at Γ. Here k is in the reciprocal axes of the conventional cell."]}, "run_times": {"relaxation_and_ground_state": ["The learned potential PET-OMat, first guess at the structure, which DFT may not use (20 atoms): 7 s on 4 vCPUs (AMD EPYC).", "Our DFT code, r²SCAN+U+rVV10 single point, 12 runs (spin-polarised): from 4 s (20 atoms, 12 k-points, light settings) to 41 s (40 atoms, 36 k-points) on 16 vCPUs, summing to 2.8 min.", "Our DFT code, r²SCAN+U+rVV10 single point, 2 runs (20 atoms, 12 k-points, light settings): 26 s and 26 s (spin-polarised) on 4 vCPUs (Intel Xeon).", "Our DFT code, r²SCAN+U+rVV10 relaxation (20 atoms, 24 k-points, spin-polarised, 7 steps): 53 s on 16 vCPUs (Intel Xeon).", "Our DFT code, r²SCAN+U+rVV10 single point with band energies, 3 runs (20 atoms, spin-polarised): from 19 s (12 k-points, bands at 15 k-points) to 55 s (72 k-points, bands at 52 k-points) on 16 vCPUs (Intel Xeon), summing to 1.9 min.", "Our DFT code, r²SCAN+U+rVV10+SOC single point with band energies (20 atoms, 12 k-points, bands at 15 k-points): 18 s on 16 vCPUs (AMD EPYC).", "Together these used 98 vCPU-minutes."]}}